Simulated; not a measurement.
{"series": "A free film of a compound in the phase polar orthorhombic (Pca2₁) with (111) faces, 2 layers of cations thick, at its crystal's own lattice, bare", "what_changes": "the compound", "about": "These values are gathered from the members' own records, and the series may have further members that aren't given here. A pair of members is compared in the methods that have both. The methods disagree on it if two put it in opposite orders, each by more than any stated margin, and it's otherwise too close to tell if one is within that margin. Signs are counted likewise. A percentage is null where the mean size is within the margin. Agreement between methods doesn't show that they're right.", "quantities": [{"quantity": "the film's energy over the compound's usual crystal, in meV per cation", "methods_and_checks": ["Single points, in VASP unless another code is named, on r²SCAN+rVV10 structures that the learned potential PET-MAD searched, at 0 K with static nuclei. One-shot HSE06 is HSE06's energy and levels on r²SCAN+rVV10's orbitals, without self-consistency. r²SCAN+rVV10's bare surface energies, as means over Wulff shapes, against 17 measured on oxides, nearly all by calorimetry on powders: 28% off on average (our mark is 25%), and 7 are too large in size; the changes between them are 79% off (mark 50%), and 37 of 49 go the right way. This missed our marks. The measurements disagree too: monoclinic ZrO2 has 3.45 J/m² by its heat of solution (Radha et al., 2009), and 1.93 by that of adsorbing water (Drazin and Castro, 2015). r²SCAN+rVV10's shifts of the outer atoms, against 18 from diffraction on TiO2, Al2O3, MgO and ZnO: 64% off on average (our mark is 40%), and 12 are too large in size; 16 of 18 have the right sign. This missed our marks. A search with twice the effort, from another seed, found a lower form, by over 0.02 J/m², in 0 of 40 bare films that keep their phase. The largest gain was 0.00 J/m², or 0% of their mean surface energy. The records give the forms so found, but a film with no such start may have missed as much."], "members": [{"member": "HfO2", "note": "Its faces have over 11 μC/cm² of uncancelled charge. Its polar shift is only rough, and can be off by up to 40% of the crystal's. It's taken from its middle cations' bonded anions alone, as the film is too thin or too rearranged for their whole cages.", "r²SCAN+rVV10": 1168.6, "r²SCAN": 1016.8, "PBEsol": 959.7, "LDA": 1117.8, "one-shot HSE06": 933.4, "HSE06": 930.8}, {"member": "ZrO2", "note": "Its faces have over 11 μC/cm² of uncancelled charge. Its polar shift is only rough, and can be off by up to 40% of the crystal's. It's taken from its middle cations' bonded anions alone, as the film is too thin or too rearranged for their whole cages.", "r²SCAN+rVV10": 1071.8, "r²SCAN": 928.3, "PBEsol": 888.2, "LDA": 1045.9, "one-shot HSE06": 870.5, "HSE06": 870.0}, {"member": "Hf0.5Zr0.5O2", "note": "Its faces have over 11 μC/cm² of uncancelled charge. Its polar shift is only rough, and can be off by up to 40% of the crystal's. It's taken from its middle cations' bonded anions alone, as the film is too thin or too rearranged for their whole cages.", "r²SCAN+rVV10": 1122.2, "r²SCAN": 975.3, "PBEsol": 931.1, "LDA": 1087.5, "one-shot HSE06": 907.9, "HSE06": 906.2}], "agreement": {"margin": 3.0, "all methods": {"on_each_member's_sign": {"agree": 3, "disagree": 0}, "on_each_pair's_order": {"agree": 3, "disagree": 0}}, "r²SCAN against r²SCAN+rVV10": {"on_each_member's_sign": {"agree": 3, "disagree": 0}, "on_each_pair's_order": {"agree": 3, "disagree": 0}, "mean_difference": -147.0, "mean_absolute_difference_as_percent_of_the_mean_size": 13.2, "mean_absolute_difference_in_changes_between_members_as_percent_of_their_mean_size": 8.6}, "PBEsol against r²SCAN+rVV10": {"on_each_member's_sign": {"agree": 3, "disagree": 0}, "on_each_pair's_order": {"agree": 3, "disagree": 0}, "mean_difference": -195.0, "mean_absolute_difference_as_percent_of_the_mean_size": 17.4, "mean_absolute_difference_in_changes_between_members_as_percent_of_their_mean_size": 26.1}, "LDA against r²SCAN+rVV10": {"on_each_member's_sign": {"agree": 3, "disagree": 0}, "on_each_pair's_order": {"agree": 3, "disagree": 0}, "mean_difference": -37.1, "mean_absolute_difference_as_percent_of_the_mean_size": 3.3, "mean_absolute_difference_in_changes_between_members_as_percent_of_their_mean_size": 25.7}, "one-shot HSE06 against r²SCAN+rVV10": {"on_each_member's_sign": {"agree": 3, "disagree": 0}, "on_each_pair's_order": {"agree": 3, "disagree": 0}, "mean_difference": -217.0, "mean_absolute_difference_as_percent_of_the_mean_size": 19.4, "mean_absolute_difference_in_changes_between_members_as_percent_of_their_mean_size": 35.0}, "HSE06 against r²SCAN+rVV10": {"on_each_member's_sign": {"agree": 3, "disagree": 0}, "on_each_pair's_order": {"agree": 3, "disagree": 0}, "mean_difference": -219.0, "mean_absolute_difference_as_percent_of_the_mean_size": 19.5, "mean_absolute_difference_in_changes_between_members_as_percent_of_their_mean_size": 37.2}}}, {"quantity": "the film's gap, in eV", "methods_and_checks": ["Single points, in VASP unless another code is named, on r²SCAN+rVV10 structures that the learned potential PET-MAD searched, at 0 K with static nuclei. One-shot HSE06 is HSE06's energy and levels on r²SCAN+rVV10's orbitals, without self-consistency. The crystals' ionisation energies in HSE06, one-shot or self-consistent, against 9 from photoemission on oxides and GaN: 7% off on average (our mark is 10%), and 3 are too large in size; the changes between them are 71% off (mark 50%), and 24 of 27 go the right way. This missed our marks. A search with twice the effort, from another seed, found a lower form, by over 0.02 J/m², in 0 of 40 bare films that keep their phase. The largest gain was 0.00 J/m², or 0% of their mean surface energy. The records give the forms so found, but a film with no such start may have missed as much. One-shot gaps are wider than self-consistent ones by 10% in TiO2, 32% in CeO2, and within 5% of them in our other compounds that had both."], "members": [{"member": "HfO2", "note": "Its faces have over 11 μC/cm² of uncancelled charge. Its polar shift is only rough, and can be off by up to 40% of the crystal's. It's taken from its middle cations' bonded anions alone, as the film is too thin or too rearranged for their whole cages.", "r²SCAN+rVV10": 4.3, "one-shot HSE06": 5.45, "HSE06": 5.27}, {"member": "ZrO2", "note": "Its faces have over 11 μC/cm² of uncancelled charge. Its polar shift is only rough, and can be off by up to 40% of the crystal's. It's taken from its middle cations' bonded anions alone, as the film is too thin or too rearranged for their whole cages.", "r²SCAN+rVV10": 4.16, "one-shot HSE06": 5.36, "HSE06": 5.24}, {"member": "Hf0.5Zr0.5O2", "note": "Its faces have over 11 μC/cm² of uncancelled charge. Its polar shift is only rough, and can be off by up to 40% of the crystal's. It's taken from its middle cations' bonded anions alone, as the film is too thin or too rearranged for their whole cages.", "r²SCAN+rVV10": 3.99, "one-shot HSE06": 5.2, "HSE06": 5.06}], "agreement": {"margin": 0.05, "all methods": {"on_each_member's_sign": {"agree": 3, "disagree": 0}, "on_each_pair's_order": {"agree": 2, "disagree": 0, "too_close_to_tell": 1}}, "one-shot HSE06 against r²SCAN+rVV10": {"on_each_member's_sign": {"agree": 3, "disagree": 0}, "on_each_pair's_order": {"agree": 3, "disagree": 0}, "mean_difference": 1.19, "mean_absolute_difference_as_percent_of_the_mean_size": 28.6, "mean_absolute_difference_in_changes_between_members_as_percent_of_their_mean_size": 19.4}, "HSE06 against r²SCAN+rVV10": {"on_each_member's_sign": {"agree": 3, "disagree": 0}, "on_each_pair's_order": {"agree": 2, "disagree": 0, "too_close_to_tell": 1}, "mean_difference": 1.04, "mean_absolute_difference_as_percent_of_the_mean_size": 25.1, "mean_absolute_difference_in_changes_between_members_as_percent_of_their_mean_size": 35.5}}}, {"quantity": "the vacuum's level beside the polarisation's negative face, over that beside its positive one, in eV", "methods_and_checks": ["Single points, in VASP unless another code is named, on r²SCAN+rVV10 structures that the learned potential PET-MAD searched, at 0 K with static nuclei. One-shot HSE06 is HSE06's energy and levels on r²SCAN+rVV10's orbitals, without self-consistency. It hasn't been checked against measurements. A search with twice the effort, from another seed, found a lower form, by over 0.02 J/m², in 0 of 40 bare films that keep their phase. The largest gain was 0.00 J/m², or 0% of their mean surface energy. The records give the forms so found, but a film with no such start may have missed as much."], "members": [{"member": "HfO2", "note": "Its faces have over 11 μC/cm² of uncancelled charge. Its polar shift is only rough, and can be off by up to 40% of the crystal's. It's taken from its middle cations' bonded anions alone, as the film is too thin or too rearranged for their whole cages.", "r²SCAN+rVV10": 0.82, "r²SCAN": 0.83, "PBEsol": 0.76, "LDA": 0.76}, {"member": "ZrO2", "note": "Its faces have over 11 μC/cm² of uncancelled charge. Its polar shift is only rough, and can be off by up to 40% of the crystal's. It's taken from its middle cations' bonded anions alone, as the film is too thin or too rearranged for their whole cages.", "r²SCAN+rVV10": 0.35, "r²SCAN": 0.35, "PBEsol": 0.32, "LDA": 0.33}, {"member": "Hf0.5Zr0.5O2", "note": "Its faces have over 11 μC/cm² of uncancelled charge. Its polar shift is only rough, and can be off by up to 40% of the crystal's. It's taken from its middle cations' bonded anions alone, as the film is too thin or too rearranged for their whole cages.", "r²SCAN+rVV10": 0.76, "r²SCAN": 0.76, "PBEsol": 0.7, "LDA": 0.7}], "agreement": {"margin": 0.05, "all methods": {"on_each_member's_sign": {"agree": 3, "disagree": 0}, "on_each_pair's_order": {"agree": 3, "disagree": 0}}, "r²SCAN against r²SCAN+rVV10": {"on_each_member's_sign": {"agree": 3, "disagree": 0}, "on_each_pair's_order": {"agree": 3, "disagree": 0}, "mean_difference": 0.00333, "mean_absolute_difference_as_percent_of_the_mean_size": 0.5, "mean_absolute_difference_in_changes_between_members_as_percent_of_their_mean_size": 2.1}, "PBEsol against r²SCAN+rVV10": {"on_each_member's_sign": {"agree": 3, "disagree": 0}, "on_each_pair's_order": {"agree": 3, "disagree": 0}, "mean_difference": -0.05, "mean_absolute_difference_as_percent_of_the_mean_size": 7.8, "mean_absolute_difference_in_changes_between_members_as_percent_of_their_mean_size": 6.4}, "LDA against r²SCAN+rVV10": {"on_each_member's_sign": {"agree": 3, "disagree": 0}, "on_each_pair's_order": {"agree": 3, "disagree": 0}, "mean_difference": -0.0467, "mean_absolute_difference_as_percent_of_the_mean_size": 7.3, "mean_absolute_difference_in_changes_between_members_as_percent_of_their_mean_size": 8.5}}}, {"quantity": "the polar shift in the film's middle, as a percentage of the crystal's", "methods_and_checks": ["Single points, in VASP unless another code is named, on r²SCAN+rVV10 structures that the learned potential PET-MAD searched, at 0 K with static nuclei. One-shot HSE06 is HSE06's energy and levels on r²SCAN+rVV10's orbitals, without self-consistency. It hasn't been checked against measurements. A search with twice the effort, from another seed, found a lower form, by over 0.02 J/m², in 0 of 40 bare films that keep their phase. The largest gain was 0.00 J/m², or 0% of their mean surface energy. The records give the forms so found, but a film with no such start may have missed as much."], "members": [{"member": "HfO2", "note": "Its faces have over 11 μC/cm² of uncancelled charge. Its polar shift is only rough, and can be off by up to 40% of the crystal's. It's taken from its middle cations' bonded anions alone, as the film is too thin or too rearranged for their whole cages."}, {"member": "ZrO2", "note": "Its faces have over 11 μC/cm² of uncancelled charge. Its polar shift is only rough, and can be off by up to 40% of the crystal's. It's taken from its middle cations' bonded anions alone, as the film is too thin or too rearranged for their whole cages."}, {"member": "Hf0.5Zr0.5O2", "note": "Its faces have over 11 μC/cm² of uncancelled charge. Its polar shift is only rough, and can be off by up to 40% of the crystal's. It's taken from its middle cations' bonded anions alone, as the film is too thin or too rearranged for their whole cages."}]}]}